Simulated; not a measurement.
{"step": "Al(C2H5)Cl2* → Al(C2H5)Cl* + Cl*", "face": "Ni₂Al₃(10-11)", "about": "Part of a network of reactions for the thermal atomic layer deposition of Ni2Al3 on itself. The slab was cut from the crystal at rev-vdW-DF2's lattice (a = 4.023, c = 4.895 Å), and is 8.5 Å thick, with its lowest 56% of atoms held and Al outermost. In rev-vdW-DF2 it had the lowest surface energy of 27 endings of 9 low-index faces that aren't polar, each in its smallest cell, at chemical potentials midway between those of the film's equilibria with its two neighbouring solids. In rev-vdW-DF2's tests of this slab with Cl, CO and an adatom, a finer k-mesh than the energies' moved an energy of adsorption by up to 0.01 eV (0.9%), a wider cell (where the site was the same) by 0.01 eV (0.9%), and more held layers by 0.04 eV (2.9%), where the percentages are of those energies' mean size.", "method": "Plane-wave PAW DFT in our DFT code. rev-vdW-DF2 made the structures and vibrations, from starts that learned potentials proposed, and r²SCAN+rVV10, optB88-vdW and RPBE are single points on those structures. optB88-vdW is close kin to rev-vdW-DF2, so their agreement shows little, and RPBE has no dispersion, so it binds large fragments too weakly. A star marks what is adsorbed. Each fragment is alone in its cell on a clean face, where a film that grows is crowded and rough. Energies are electronic, with no zero-point energy unless they say so. The slab is Al60Ni30, with its lowest 50 atoms held, in a cell of 1.21 nm² by 27.5 Å, with a dipole correction. Its k-mesh is 2×2 shifted for structures and 3×3 for energies, which are extrapolated from a Gaussian smearing of 0.2 eV. Each energy had a search for lower electronic states. rev-vdW-DF2's also tested for a magnet, and the other methods have spin only where it found one. Wavenumbers are with the slab held still, so by the reduced mass the stretch of a bond to one of its atoms is too low, by up to about half where that atom is much the lighter. Reactants and products are each at their lowest found, and apart, from runs that aren't among those timed here. Free molecules and solids were relaxed in rev-vdW-DF2 too, in cells and meshes of their own, and each method has one cutoff for them and the slab. Atoms count as bonded within 1.22 times the sum of their covalent radii plus 0.1 Å, and hollows of different stacking aren't told apart.", "search": "The learned potential PET-MAD began 18 scans and 40 guesses with the bonds half made, and refined the lowest, which it also tried at 24 other places. Another learned potential climbed from 32 copies of the lowest tops. DFT tried 3 of the lowest paths, and a lower one may exist. Moves between sites and conformers are taken to be faster than the step. One calculator jumped between all these structures, which is the likely cause of any warning on its trajectory's energy.", "known_errors": ["Against 15 barriers of small molecules on Ru, Rh, Ir and NiAl, derived from measurements (three are those of functionals that match molecular beams, one of them RPBE), the mean absolute error was 0.41 eV (46% of the mean size) in rev-vdW-DF2, 0.50 (55%) in r²SCAN+rVV10, 0.35 (39%) in optB88-vdW and 0.16 (18%) in RPBE. On average rev-vdW-DF2 put the 7 from the gas 0.56 eV (77%) too low, the 5 splittings on the surface 0.29 eV (31%) too low and the 3 recombinations 0.28 eV (22%) too high. In rev-vdW-DF2, 29 differences between them of over 0.2 eV (0.87 on average) were 58% off, and 86% had the right sign. So rev-vdW-DF2 missed our pass mark (0.2 eV and 25%, with differences under 50% off and 85% right in sign). RPBE met it. Trends between faces are barely tested. No measured case had a halogen, a precursor or a large ligand, or was on Mo or a silicide.", "In all 26 whole reactions that were checked against tabulated enthalpies (of metal halides, carbonyls and RuO₄), all four methods put the way from the gaseous precursor to the film too far uphill, by a mean 1.6 to 1.9 eV a molecule (47% to 57% of the mean size). Their spread doesn't show this error, and how it's shared among the steps is unknown.", "A random 162 steps were searched again on PET-MAD alone, about three times as hard and from another seed. In rev-vdW-DF2 its top was over 0.1 eV lower (about 14% of a typical barrier) in 24, and that much higher in 11. Only 10 of the lower ones were converged saddles that lead to the products, and those were at most 0.5 eV lower.", "As a test of the program alone, VASP made r²SCAN+rVV10 single points on the same structures for 1099 steps of smaller fragments without spin. Its barriers differed from our DFT code's by a mean 0.004 eV (0.6% of their mean size), and by at most 0.03."], "outcome": "The top is a saddle that was converged on DFT's forces, with a negative curvature along its mode. DFT relaxations from its two sides gave the structures before and after it. Those could stop at 0.05 eV/Å, so either may be a shelf and no true minimum.", "top_above_the_reactants_eV": {"rev-vdW-DF2": 0.37, "r²SCAN+rVV10": 0.44, "optB88-vdW": 0.37, "RPBE": 0.34, "range": "0.10 eV, 26% of their mean size (0.07 eV without RPBE)"}, "top_above_the_free_molecule_eV": {"rev-vdW-DF2": -2.04, "r²SCAN+rVV10": -2.08, "optB88-vdW": -2.14, "RPBE": -1.24, "range": "0.90 eV, 48% of their mean size (0.10 eV without RPBE)", "signs": "agree"}, "reaction_energy_eV": {"rev-vdW-DF2": 0.16, "r²SCAN+rVV10": 0.12, "optB88-vdW": 0.22, "RPBE": 0.1, "range": "0.12 eV, 80% of their mean size (0.10 eV without RPBE)", "signs": "agree"}, "rates": {"about": "By transition-state theory, at kT/h over the highest in free energy of the top and the two sides, with no tunnelling, diffusion or count of equivalent paths. Where two fragments meet, a constant is per site, and is to be multiplied by both coverages. The adsorbate's atoms vibrate harmonically on a rigid slab, with imaginary modes and those under 50 cm⁻¹ raised to that, which understates the entropy of what is loosely bound.", "°C": [200, 300, 400], "forward": {"rev-vdW-DF2_zero_point_change_to_the_top_eV": -0.02, "rev-vdW-DF2_prefactor_over_the_top_at_300_°C_per_s": "9.3e+12", "log10_rate_constant_per_s": {"rev-vdW-DF2": [9.2, 9.9, 10.4], "r²SCAN+rVV10": [8.5, 9.3, 9.9], "optB88-vdW": [9.2, 9.9, 10.4], "RPBE": [9.5, 10.1, 10.6], "range": [1.0, 0.8, 0.7], "range_without_RPBE": [0.7, 0.6, 0.5]}}, "backward": {"rev-vdW-DF2_zero_point_change_to_the_top_eV": 0.0, "rev-vdW-DF2_prefactor_over_the_top_at_300_°C_per_s": "5.0e+12", "log10_rate_constant_per_s": {"rev-vdW-DF2": [10.5, 10.9, 11.2], "r²SCAN+rVV10": [9.4, 10.0, 10.4], "optB88-vdW": [11.2, 11.4, 11.6], "RPBE": [10.1, 10.6, 10.9], "range": [1.8, 1.4, 1.2], "range_without_RPBE": [1.8, 1.4, 1.2]}}, "from_the_gas": {"about": "Of an ideal gas that is trapped at every collision, and then either leaves or takes this step, on 15 sites a nm².", "collisions_per_site_and_s_at_10_Pa": [7200.0, 6500.0, 6000.0], "log10_chance_per_collision": {"rev-vdW-DF2": [0.0, 0.0, 0.0], "r²SCAN+rVV10": [0.0, 0.0, 0.0], "optB88-vdW": [0.0, 0.0, 0.0], "RPBE": [0.0, 0.0, 0.0], "range": [0.0, 0.0, 0.0], "range_without_RPBE": [0.0, 0.0, 0.0]}}}, "in_rev-vdW-DF2": {"apart": {"Al(C2H5)Cl2*": "Al to 1 Al; Cl to 1 Al (×2)", "Al(C2H5)Cl*": "Al to 4 Al; Cl to 1 Al", "Cl*": "Cl to 2 Al"}, "along_the_path": {"before": {"eV_against_the_top_on_the_structures_mesh": -0.36, "parting_Al1–Cl10_Å": 2.37, "bonded": "Al to 1 Al; Cl to 1 Al (×2)"}, "top": {"eV_against_the_top_on_the_structures_mesh": 0.0, "parting_Al1–Cl10_Å": 3.42, "bonded": "Al to 2 Al; Cl to 1 Al (×2)"}, "after": {"eV_against_the_top_on_the_structures_mesh": -0.03, "parting_Al1–Cl10_Å": 3.98, "bonded": "Al to 2 Al; Cl to 1 Al (×2)"}}, "at_the_top": {"bonds_to_the_slab_Å": {"Al1–Al(s)": [2.51, 3.04], "Cl9–Al(s)": [2.4], "Cl10–Al(s)": [2.22]}, "own_bonds_Å": {"Al1–C2": 1.97, "C2–C5": 1.54, "Al1–Cl9": 2.34}, "bader_charge_e": -1.46, "bader_charges_e": {"Al1": 0.97, "C2": -0.67, "C5": 0.03, "Cl9": -0.89, "Cl10": -0.85}, "work_function_eV": {"clean": 3.87, "with_it": 4.25}, "largest_move_of_a_slab_atom_Å": 0.4, "wavenumbers_cm-1": "69i 32 56 59 71 77 81 86 173 204 208 240 265 324 577 604 894 929 981 1160 1209 1362 1391 1439 1452 2919 2923 2957 2977 2980", "structure_Å": "Al1 0.00 0.00 2.36; C2 0.60 0.56 4.15; H3 -0.17 1.22 4.60; H4 0.63 -0.35 4.78; C5 1.97 1.25 4.13; H6 2.31 1.52 5.14; H7 2.74 0.60 3.68; H8 1.95 2.18 3.54; Cl9 -2.10 -1.01 2.50; Cl10 1.38 -3.12 2.43; Al(s) -0.22 2.04 0.12; Al(s) 0.63 -0.53 -0.01; Al(s) -2.24 -1.45 0.15; Al(s) 1.18 -3.43 0.24"}}, "notes": ["No barrier was sought between the gas and its adsorbed state."], "run_times": ["a search for a fragment's poses with the learned potential PET-MAD (100 atoms): 1,238 s on 16 vCPUs (Intel Xeon).", "a search for a step's saddles with the learned potential PET-MAD (100 atoms): 608 s on 16 vCPUs (AMD EPYC).", "rev-vdW-DF2 search for a saddle and its ends in our DFT code, with the learned potential PET-MAD choosing the steps (100 atoms): 684 s on 16 vCPUs (AMD EPYC).", "rev-vdW-DF2 relaxation of a slab in our DFT code (90 atoms): 31 s on 16 vCPUs (AMD EPYC).", "rev-vdW-DF2 single point on a slab in our DFT code, with a search for lower electronic states, 3 runs (90 to 100 atoms): 22 to 587 s each on 16 vCPUs (AMD EPYC, Intel Xeon).", "r²SCAN+rVV10 single point on a slab in our DFT code, with a search for lower electronic states, 2 runs (90 to 100 atoms): 209 to 442 s each on 16 vCPUs (Intel Xeon).", "optB88-vdW single point on a slab in our DFT code, with a search for lower electronic states, 2 runs (90 to 100 atoms): 61 to 123 s each on 16 vCPUs (AMD EPYC, Intel Xeon).", "RPBE single point on a slab in our DFT code, with a search for lower electronic states, 2 runs (90 to 100 atoms): 39 to 205 s each on 16 vCPUs (AMD EPYC, Intel Xeon).", "searches for saddles and their ends with a learned potential, and not DFT (100 atoms): 16 s on one shared H100.", "rev-vdW-DF2 force constants of an adsorbate by finite differences in our DFT code, 2 runs (100 atoms): 924 to 954 s each on 16 vCPUs (AMD EPYC, Intel Xeon)."]}